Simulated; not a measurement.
{"formula": "Cs2K3CuAs2", "space_group": "P6_3/mmc", "property": "electric field gradients and quadrupole couplings", "method": {"name": "r²SCAN+rVV10", "program": "dft", "known_error": "In our tests on 74 crystals, 83 quadrupole couplings of various elements lay typically 10% from the measured ones, and within 25% four times in five, though small ones can be far off."}, "notes": ["The gradients are for atoms at rest. Vzz is the tensor's principal value of largest size. A coupling is the size of eQVzz/h, for the isotope's tabulated quadrupole moment Q (Stone, IAEA, INDC(NDS)-0833, 2021). A site's number counts its element's sites in the structure's order."], "caution": "The crystal's structure or ground state is in some doubt; see the notes after the results.", "values": {"sites": {"Cs": {"Vzz_1e21_V_per_m2": -3.16, "asymmetry": 0.0, "isotope": "133Cs", "quadrupole_coupling_size_MHz": 0.262, "highest_NQR_line_MHz": 0.056}, "K1": {"Vzz_1e21_V_per_m2": 1.5, "asymmetry": 0.0, "isotope": "39K", "quadrupole_coupling_size_MHz": 2.19, "highest_NQR_line_MHz": 1.09}, "K2": {"Vzz_1e21_V_per_m2": 4.49, "asymmetry": 0.0, "isotope": "39K", "quadrupole_coupling_size_MHz": 6.54, "highest_NQR_line_MHz": 3.27}, "Cu": {"Vzz_1e21_V_per_m2": -8.62, "asymmetry": 0.0, "Vzz_axis": "along c (towards a neighbouring As)", "isotope": "63Cu", "quadrupole_coupling_size_MHz": 45.8, "highest_NQR_line_MHz": 22.9}, "As": {"Vzz_1e21_V_per_m2": -0.39, "asymmetry": 0.0, "isotope": "75As", "quadrupole_coupling_size_MHz": 2.93, "highest_NQR_line_MHz": 1.46}}}, "structure": {"cell": {"a": 5.764, "c": 20.031}, "sites": [["Cs", "4f", "1/3", "2/3", 0.0506], ["K", "2c", "1/3", "2/3", 0.25], ["K", "4e", 0, 0, 0.1564], ["Cu", "2d", "1/3", "2/3", 0.75], ["As", "4f", "1/3", "2/3", 0.6354]], "relaxed_in": "r²SCAN+rVV10", "starting_structure": "a calculated one, made by putting other elements into a structure from the Materials Project or the Crystallography Open Database and relaxing it with the learned potential PET-OMat"}, "ground_state": {"method": "r²SCAN+rVV10", "program": "dft", "energy_above_hull_meV_per_atom": 10, "magnetic_order": "none"}, "notes_on_the_results": {"notes": ["By Löwdin's projections, Cu's d orbitals hold 9.79 electrons, and dxy + dx²−y² − (dxz + dyz)/2 − dz² is +0.15, with z along the axis of Vzz. These counts move charge from anions to cations, so they compare only between sites with like neighbours, and to about 0.03 electron. A positive imbalance makes Vzz more positive, but uneven p orbitals, which aren't counted, often outweigh it.", "The remaining notes are on the crystal's structure and ground state.", "In r²SCAN+rVV10, a gap as narrow as this crystal's is often half the real one, or less."]}, "run_times": {"this_property": ["r²SCAN+rVV10 single point with electric field gradients (16 atoms, 98 k-points): 45 s on 4 vCPUs (Intel Xeon).", "r²SCAN+rVV10 single point (16 atoms, 98 k-points): 67 s on 4 vCPUs (Intel Xeon).", "Together these used 7.5 vCPU-minutes."]}}